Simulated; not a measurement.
{"formula": "Y3AuN", "space_group": "Pm-3m", "property": "relaxed structure and formation energy", "method": {"name": "r²SCAN", "program": "our DFT code", "known_error": "On compounds other than oxides and halides in our tests, it missed measured formation enthalpies by 0.06 eV per atom and volumes by 1.6% on average. Its competing phases and elements may have used any of our builds. Put on one zero, their energies agreed within 0.13 meV per atom in nine of ten, but about one magnetic run in fifty ended in another state."}, "notes": ["A learned potential took the relaxation's first steps, and DFT finished it. No distortion of lower symmetry was looked for, except any that an order of spins or orbitals brings, so the crystal may be unstable against one.", "The values with spin–orbit coupling rest on a further run, with no atom moved and the spins started along c. All the others leave it out. In our tests on six compounds, our DFT code and VASP differed by 0.01 eV per atom on average in the coupling's effect on the formation energy.", "The hull is built from a list of measured and predicted phases of these elements, in the same method. Most of those were relaxed by a learned potential and then loosely by DFT, which in a few left the potential's cell as it was.", "In our tests the cohesive energies of 22 transition metals missed by 0.4 eV per atom on average, and a compound carries its elements' errors in proportion.", "The states at the Fermi level are averaged over about 0.1 eV.", "The formation energy is relative to hcp Y (ferromagnetic in r²SCAN, unlike the real metal; the moments lower that metal by about 40 meV per Y atom), fcc Au and N₂ molecules.", "Our list of phases has no other structure of this formula, so none was compared."], "caution": "Some of these results are doubtful; see the notes after them.", "structure": {"cell": {"a": 4.743}, "sites": [["Y", "3c", 0, 0.5, 0.5], ["Au", "1a", 0, 0, 0], ["N", "1b", 0.5, 0.5, 0.5]], "relaxed_in": "r²SCAN", "before_relaxation": {"source": "a calculated one from the Alexandria database", "space_group": "Pm-3m", "cell": {"a": 4.765}, "sites": [["Y", "3c", 0, 0.5, 0.5], ["Au", "1a", 0, 0, 0], ["N", "1b", 0.5, 0.5, 0.5]]}}, "values": {"formation_energy_eV_per_atom": -1.104, "energy_above_hull_meV_per_atom": 105, "cohesive_energy_eV_per_atom": 5.22, "band_gap_eV": 0.0, "states_at_fermi_level_per_eV_per_atom": 0.85, "unenhanced_sommerfeld_coefficient_mJ_per_K2_per_mol_of_atoms": 2.01, "density_g_per_cm3": 7.44, "volume_Å3_per_atom": 21.33, "magnetic_order": "ferromagnetic", "kind_of_order_is_decided_in_this_method": false, "net_moment_μB_per_formula_unit": 1.02, "formation_energy_with_spin_orbit_eV_per_atom": -1.124, "band_gap_with_spin_orbit_eV": 0.0, "states_at_fermi_level_with_spin_orbit_per_eV_per_atom": 0.93, "dimensions_of_bonding": 3, "is_polar": false, "nearest_neighbours_Å": {"Y–N": 2.37, "Y–Au": 3.35}, "neighbours": {"Y": "2 N at 2.37 Å (180° apart), 8 Y at 3.35 Å and 4 Au at 3.35 Å", "Au": "12 Y at 3.35 Å [cuboctahedron]", "N": "6 Y at 2.37 Å [NY₆ octahedron]"}, "lowest_mixture_of_other_formulas": [{"formula": "Y2Au", "space_group": "Pnma", "share_of_atoms": 0.6, "formation_energy_eV_per_atom": -0.709, "structure_is_from": "the Materials Project"}, {"formula": "YN", "space_group": "Fm-3m", "share_of_atoms": 0.4, "formation_energy_eV_per_atom": -1.959, "structure_is_from": "the Materials Project"}], "energy_above_that_mixture_meV_per_atom": 105}, "notes_on_the_results": {"notes": ["The magnetic order is undecided, since the lowest states are too close to rank with confidence. DFT often gives a metal weak moments that the real one lacks, so this one's may not be real."]}, "run_times": {"relaxation_and_ground_state": ["The learned potential PET-MAD, first guess at the structure, which DFT may not use (5 atoms): 10 s on 4 vCPUs (AMD EPYC).", "Our DFT code, r²SCAN single point, 10 runs: from 7 s (5 atoms, 5×5×5 k-mesh, spin-polarised) to 38 s (10 atoms, 216 k-points, spin-polarised, light settings) on 4 vCPUs (Intel Xeon), summing to 3.0 min.", "Our DFT code, r²SCAN relaxation (5 atoms, 500 k-points, spin-polarised, 4 steps): 16 s on 4 vCPUs (Intel Xeon).", "Our DFT code, r²SCAN single point with band energies (5 atoms, 864 k-points, bands at 85 k-points, spin-polarised): 24 s on 4 vCPUs (Intel Xeon).", "Our DFT code, r²SCAN single point with density of states (5 atoms, 256 k-points, 2,048-point k-mesh for the density of states, spin-polarised): 17 s on 4 vCPUs (Intel Xeon).", "Our DFT code, r²SCAN+SOC single point with density of states (5 atoms, 256 k-points, 2,048-point k-mesh for the density of states): 34 s on 16 vCPUs (Intel Xeon).", "Together these used 25 vCPU-minutes."]}}